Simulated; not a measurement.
{"formula": "C13H20O5", "space_group": "P2_1", "property": "Bader charges", "method": {"name": "r²SCAN+rVV10, with Bader's analysis of the density", "program": "our DFT code", "known_error": "In our tests on over 100 crystals, our DFT code's and VASP's mean charges of an element differed by 0.01 e in the median, and by about 0.3 e at most, in perchlorates, where our DFT code's match a calculation with all the electrons."}, "notes": ["Sites are numbered by element in the order of the structure's list, and are given only where an element's atoms differ by 0.05 e or more.", "A Bader charge is not an oxidation state: in a salt it's usually smaller, and in an alloy it also counts how the atoms share the space.", "Our own script averages the atoms' charges, and gives any maximum of the density on a bond between two like atoms of a non-metal or metalloid to those atoms.", "The remaining notes are on the crystal's structure and ground state.", "In a crystal of molecules, the gap in r²SCAN+rVV10 was typically 35 to 45% narrower than by G₀W₀ in our tests."], "structure": {"cell": {"a": 9.088, "b": 7.203, "c": 9.281, "beta": 97.05}, "sites": [["C", "2a", 0.0242, 0.0105, 0.3168], ["C", "2a", 0.0269, 0.8364, 0.072], ["C", "2a", 0.1125, 0.9373, 0.1982], ["C", "2a", 0.1394, 0.5, 0.7354], ["C", "2a", 0.129, 0.1509, 0.6839], ["C", "2a", 0.1835, 0.3045, 0.7886], ["C", "2a", 0.2535, 0.446, 0.2576], ["C", "2a", 0.3406, 0.6797, 0.6806], ["C", "2a", 0.3502, 0.2809, 0.8348], ["C", "2a", 0.3727, 0.3107, 0.3133], ["C", "2a", 0.389, 0.7943, 0.5578], ["C", "2a", 0.441, 0.454, 0.8823], ["C", "2a", 0.4736, 0.5727, 0.7548], ["H", "2a", 0.0087, 0.1498, 0.658], ["H", "2a", 0.0477, 0.932, 0.4178], ["H", "2a", 0.0528, 0.1553, 0.3413], ["H", "2a", 0.1617, 0.5917, 0.8292], ["H", "2a", 0.163, 0.0166, 0.7312], ["H", "2a", 0.1683, 0.0496, 0.1475], ["H", "2a", 0.1777, 0.17, 0.5831], ["H", "2a", 0.1594, 0.375, 0.1975], ["H", "2a", 0.2007, 0.8423, 0.2422], ["H", "2a", 0.2172, 0.5193, 0.3498], ["H", "2a", 0.3032, 0.7745, 0.7616], ["H", "2a", 0.2987, 0.8831, 0.5094], ["H", "2a", 0.2981, 0.545, 0.1851], ["H", "2a", 0.3353, 0.2122, 0.3929], ["H", "2a", 0.3603, 0.1806, 0.9236], ["H", "2a", 0.3874, 0.5375, 0.9597], ["H", "2a", 0.3984, 0.2149, 0.7452], ["H", "2a", 0.425, 0.7027, 0.4744], ["H", "2a", 0.4525, 0.909, 0.0603], ["H", "2a", 0.4837, 0.983, 0.327], ["O", "2a", 0.1129, 0.2804, 0.9222], ["O", "2a", 0.0818, 0.8048, 0.9616], ["O", "2a", 0.2225, 0.5618, 0.6239], ["O", "2a", 0.4154, 0.2075, 0.1961], ["O", "2a", 0.4933, 0.4133, 0.3844]], "relaxed_in": "r²SCAN+rVV10", "starting_structure": "a measured one from the Crystallography Open Database"}, "values": {"mean_charges_e": {"C": 0.39, "H": 0.03, "O": -1.15}, "charges_of_unlike_sites_e": {"C1": 0.02, "C2": 1.63, "C3": -0.03, "C4": 0.51, "C5": -0.02, "C6": 0.42, "C7": -0.02, "C8": 0.53, "C9": 0.01, "C10": 1.02, "C11": 0.48, "C12": 0.02, "C13": 0.48, "H1": 0.02, "H2": 0.01, "H3": 0.02, "H4": 0.08, "H5": 0.04, "H6": 0.1, "H7": 0.02, "H8": 0.07, "H9": 0.04, "H10": 0.04, "H11": 0.03, "H12": 0.02, "H13": 0.02, "H14": 0.01, "H15": 0.06, "H16": 0.01, "H17": 0.02, "H18": 0.05, "H19": 0.03, "H20": 0.01, "O1": -1.13, "O2": -1.25, "O3": -1.13, "O4": -1.12, "O5": -1.13}, "mean_basin_volumes_Å3": {"C": 7.2, "H": 6.6, "O": 14.9}}, "ground_state": {"method": "r²SCAN+rVV10", "program": "our DFT code", "energy_above_hull_meV_per_atom": 170, "magnetic_order": "none"}, "notes_on_the_results": {"notes": ["The remaining notes are on the crystal's structure and ground state.", "Its volume ends 6% smaller than in the measured structure from which it began. The calculation leaves out thermal and zero-point expansion."]}, "run_times": {"this_property": ["Our DFT code, r²SCAN+rVV10 single point with Bader charges (76 atoms, 75 k-points): 47 s on 16 vCPUs (AMD EPYC)."]}}